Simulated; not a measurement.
{"series": "C on Ga in GaAlAs₂", "what_changes": "the dopant's concentration, and with it the shape of its ordered array", "about": "These values are gathered from the members' own records, and the series may have further members that aren't given here. A pair of members is compared in the methods that have both. The methods disagree on it if two put it in opposite orders, each by more than any stated margin, and it's otherwise too close to tell if one is within that margin. Signs are counted likewise. A percentage is null where the mean size is within the margin. Agreement between methods doesn't show that they're right.", "quantities": [{"quantity": "free electrons for each dopant, with holes negative", "methods_and_checks": ["Plane-wave PAW calculations in VASP 6.6.1 (our patched build) of ordered supercells with the undoped lattice, on r²SCAN's structures (with rVV10 in a layered host), with no spin–orbit coupling. Our own script unfolds their bands onto the host's."], "members": [{"member": "3.12% of the Ga sites (3.4×10²⁰ cm⁻³)", "note": "In r²SCAN, TASK and LAK a band edge isn't well defined.", "r²SCAN": 0.0, "TASK": 0.0, "LAK": 0.0}, {"member": "6.25% of the Ga sites (6.8×10²⁰ cm⁻³)", "note": "In TASK and LAK it has a moment. In r²SCAN, TASK and LAK a band edge isn't well defined.", "r²SCAN": 0.0, "TASK": 0.0, "LAK": 0.0}, {"member": "12.5% of the Ga sites (1.4×10²¹ cm⁻³)", "note": "In TASK and LAK it has a moment. In HSE06, r²SCAN, TASK and LAK its carriers are neither clearly free nor clearly bound. In HSE06, r²SCAN, TASK and LAK a band edge isn't well defined."}], "agreement": {"margin": 0.15, "all methods": {"on_each_member's_sign": {"agree": 0, "disagree": 0, "too_close_to_tell": 2}, "on_each_pair's_order": {"agree": 0, "disagree": 0, "too_close_to_tell": 1}}, "TASK against r²SCAN": {"on_each_member's_sign": {"agree": 0, "disagree": 0, "too_close_to_tell": 2}, "on_each_pair's_order": {"agree": 0, "disagree": 0, "too_close_to_tell": 1}, "mean_difference": 0.0, "mean_absolute_difference_as_percent_of_the_mean_size": null, "mean_absolute_difference_in_changes_between_members_as_percent_of_their_mean_size": null}, "LAK against r²SCAN": {"on_each_member's_sign": {"agree": 0, "disagree": 0, "too_close_to_tell": 2}, "on_each_pair's_order": {"agree": 0, "disagree": 0, "too_close_to_tell": 1}, "mean_difference": 0.0, "mean_absolute_difference_as_percent_of_the_mean_size": null, "mean_absolute_difference_in_changes_between_members_as_percent_of_their_mean_size": null}}}, {"quantity": "the lattice's mean linear strain over the dopants' density, in Å³", "methods_and_checks": [{"for": ["3.12% of the Ga sites (3.4×10²⁰ cm⁻³)", "6.25% of the Ga sites (6.8×10²⁰ cm⁻³)"], "about": "r²SCAN in VASP 6.6.1 (our patched build): the stress of an ordered supercell, relaxed at the undoped lattice, over the host's stiffness. Against measured lattices, for 17 dopants in Si, Ge, diamond, GaAs, GaSb and two oxides, the median error in the strain over the dopants' density was 0.25 Å³, or 9%, with every sign right, which passed our check. In those oxides, Nb's in SrTiO₃ was 1% too large, and Sn's in In₂O₃ 37% too small. It has no layered host."}, {"for": ["12.5% of the Ga sites (1.4×10²¹ cm⁻³)"], "about": "r²SCAN in VASP 6.6.1 (our patched build): the stress of an ordered supercell, relaxed at the undoped lattice, over the host's stiffness. Against measured lattices, for 17 dopants in Si, Ge, diamond, GaAs, GaSb and two oxides, the median error in the strain over the dopants' density was 0.25 Å³, or 9%, with every sign right, which passed our check. In those oxides, Nb's in SrTiO₃ was 1% too large, and Sn's in In₂O₃ 37% too small. It has no layered host. "}], "members": [{"member": "3.12% of the Ga sites (3.4×10²⁰ cm⁻³)", "note": "In r²SCAN, TASK and LAK a band edge isn't well defined.", "r²SCAN": -6.44}, {"member": "6.25% of the Ga sites (6.8×10²⁰ cm⁻³)", "note": "In TASK and LAK it has a moment. In r²SCAN, TASK and LAK a band edge isn't well defined.", "r²SCAN": -6.5}, {"member": "12.5% of the Ga sites (1.4×10²¹ cm⁻³)", "note": "In TASK and LAK it has a moment. In HSE06, r²SCAN, TASK and LAK its carriers are neither clearly free nor clearly bound. In HSE06, r²SCAN, TASK and LAK a band edge isn't well defined.", "r²SCAN": -6.43}]}]}